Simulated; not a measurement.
{"formula": "Te3Se", "space_group": "Cmmm", "property": "electric field gradients and quadrupole couplings", "method": {"name": "r²SCAN+rVV10", "program": "dft", "known_error": "In our tests on 74 crystals, 83 quadrupole couplings of various elements lay typically 10% from the measured ones, and within 25% four times in five, though small ones can be far off."}, "notes": ["The gradients are for atoms at rest. Vzz is the tensor's principal value of largest size. A site's number counts its element's sites in the structure's order.", "Spin–orbit coupling is left out, which can move the gradients at and beside Te. In our tests it moved some heavy elements' by next to nothing, and Bi's in Bi₂Se₃ by over half."], "caution": "Some of these results are doubtful; see the notes after them.", "structure": {"cell": {"a": 6.132, "b": 8.737, "c": 4.372}, "sites": [["Te", "2a", 0, 0, 0], ["Te", "4j", 0, 0.2553, 0.5], ["Se", "2b", 0.5, 0, 0]], "relaxed_in": "r²SCAN+rVV10", "starting_structure": "a calculated one from the Alexandria database"}, "values": {"sites": {"Te1": {"Vzz_1e21_V_per_m2": -5.35, "asymmetry": 0.35}, "Te2": {"Vzz_1e21_V_per_m2": null}, "Se": {"Vzz_1e21_V_per_m2": 2.96, "asymmetry": 0.61, "Vzz_axis": "along a (towards a neighbouring Te)"}}}, "ground_state": {"method": "r²SCAN+rVV10", "program": "dft", "energy_above_hull_meV_per_atom": 107, "magnetic_order": "none"}, "notes_on_the_results": {"notes": ["In 10²¹ V/m², Vzz comes out as +2.7 (asymmetry 0.02) at Te2. That isn't given as a value, since it changes much with the k-points.", "At Se, a coarser mesh of k-points changes the gradient by 15%.", "By Löwdin's projections, Se's p orbital along the axis of Vzz holds 1.40 electrons, and the two across it 1.43 each on average. These counts move charge from anions to cations, so they compare only between sites with like neighbours, and to about 0.03 electron. In our tests an imbalance of under 0.2 electron followed the gradient poorly.", "At Te1, a coarser mesh of k-points may change the gradient by up to a quarter, or by 0.04 × 10²¹ V/m² where it is small."]}, "run_times": {"this_property": ["r²SCAN+rVV10 single point with electric field gradients, 2 runs (4 atoms): 12 s (3,360 k-points) and 23 s (8,424 k-points) on 16 vCPUs (AMD EPYC).", "r²SCAN+rVV10 single point (4 atoms, 1,936 k-points): 11 s on 16 vCPUs (AMD EPYC).", "Together these used 12 vCPU-minutes."]}}